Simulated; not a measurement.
{"property": "XPS core-level shifts at a defect", "host": "4H-SiC", "formula": "SiC", "space_group": "P6_3mc", "defect": "B on a site of C next to Cl on a site of C", "symbol": "B_C–Cl_C(+2)", "charge": 2, "series": ["Core-level shifts of Cl in 4H-SiC", "Core-level shifts of B in 4H-SiC", "Core-level shifts of the host's atoms around a guest on a site of C next to Cl on a site of C in 4H-SiC"], "method": "Every value is calculated by DFT, and not measured, in the plane-wave PAW program VASP 6.6.1. The cell has 160 sites, on a lattice from r²SCAN in our DFT code, with one mean-value k-point, a cutoff of 410 eV and the PAW files B_GW, C, Cl_GW and Si_GW. The start is the lowest state of this charge in an earlier search of many sites, shapes and spins, in r²SCAN and HSE06. Its relaxation is in the meta-GGA r²SCAN, as a closed shell. That state's bonds, charges and core levels are used to choose at most three atoms, within 5.5 Å of the defect. On that structure, r²SCAN, the screened hybrid HSE06 and the GGA PBEsol give each one's binding energy as the difference of two total energies (ΔSCF), without and with a whole core hole. Its electron leaves the cell, the valence electrons relax, and the atoms and the other core electrons are held. The hole has no spin, and there is no spin–orbit coupling. Such an energy holds a constant of the PAW file, so only its shift is given, from a reference in the same supercell. Our own code aligns each cell with the perfect one by its far atoms' core levels, and takes out the potential of a charged defect's images, as Kumagai and Oba's point charges (Phys. Rev. B 89, 195205) in the crystal's calculated static permittivity. Bader charges are from critic2, with the smooth valence density summed in the whole density's basins, so they can differ from all-electron ones. The warm-ups start from neutral atoms' density, which in a charged cell draws a harmless warning from VASP's mixer (BRMIX).", "definitions": "A positive shift is to a higher binding energy. It's that between two peaks of one sample, with one Fermi level, in the limit of few defects. A defect that moves the Fermi level also moves all the peaks together, which isn't counted. A charged defect's own potential is counted, with no screening by free carriers or by a nearby defect of the other sign. The initial-state part is from the Kohn–Sham core level in the ground state, and the screening part is the rest, which is negative where the electrons screen the hole better than at the reference. The final state is the one that an SCF with a closed shell reached, and there are no satellites, widths or intensities. Few atoms lie beside a dilute defect, so a shift doesn't show that its peak could be seen. A small v is a vacancy.", "lab_check": "This method missed its lab check, whose mark was a mean miss of 25%. On 36 shifts of a host's atom with one or two known bonds changed, r²SCAN's mean miss was 0.63 eV, or 56% of the measured shifts' mean size (59% in HSE06 and 52% in PBEsol). Of the 34 that were measured at 0.3 eV or more, it gave 33 the right sign and 1 almost no shift, but it gave the smaller shift of Si–H in silicon the wrong sign. All are lines of O, C, Si, Ge or As, so no metal's line was checked, and none was measured at a lone defect in a bulk crystal. They are of the same bond at a surface, at an interface or in a film, where its strain, screening and charge differ. Our shift was too large in 13 of the 14 where our defect was charged (mostly O–H), and too small in 15 of the 22 where it was neutral. On 6 shifts between two forms of a guest, mostly in heavily doped or implanted samples, r²SCAN's mean miss was 2.55 eV (89%), with every sign right. Most of that miss is from two shifts in SiO₂ between forms of opposite charge, which it made about 2.5 times too large.", "known_error": "In our tests in r²SCAN, a cell about twice as large moved 35 shifts at 16 charged defects by a mean 0.02 eV (1.5% of their mean size) and at most 0.08, and 12 shifts at 6 neutral ones by a mean 0.04 eV (6%) and at most 0.15, at a deep defect in silicon. A cutoff of 600 eV with harder PAW files for the light elements moved 20 shifts by a mean 0.01 eV (0.7%). Like atoms' core levels in the perfect cells differ by up to 0.04 eV, and mostly by under 0.01, so a shift of under 0.1 eV means little. Searching 61 defects again, with three times the random moves, found a lower state at 7 of their 183 stable charges (4%).", "notes": ["In our test on one pair of gas molecules, the frozen core of this PAW file for B made the B 1s shift 7% larger than all-electron ΔSCF's in PySCF.", "In our tests on a few gas molecules, the frozen core of this PAW file for Si made Si 2p shifts about 10% larger than all-electron ΔSCF's in PySCF with bonds to F or Cl, and about 20% with bonds to O."], "lines": [{"line": "Cl 2p", "atom": "Cl1", "which": "the defect's own Cl", "neighbours_in_r²SCAN": "4 Si at 2.25 to 2.33 Å", "Bader_charge_in_r²SCAN_e": -0.94, "against": "the line of Cl_C(+3) in the same crystal", "shift_eV": {"r²SCAN": -0.38, "HSE06": -0.38, "PBEsol": -0.38}, "agreement_between_methods": "The three methods agree on the sign. They span 0.00 eV, or 0% of their mean size.", "parts_in_r²SCAN_eV": {"initial_state": -0.38, "screening": 0.0}, "alignment_and_images_included_in_r²SCAN_eV": -0.36, "reference_sites_in_r²SCAN": [{"neighbours": "4 Si at 2.28 to 2.38 Å", "Bader_charge_e": -0.92}]}, {"line": "B 1s", "atom": "B2", "which": "the defect's own B", "neighbours_in_r²SCAN": "4 Si at 1.85 to 1.94 Å", "Bader_charge_in_r²SCAN_e": -2.6, "against": "the line of B_Si(-1) in the same crystal", "shift_eV": {"r²SCAN": -2.5, "HSE06": -2.54, "PBEsol": -2.24}, "agreement_between_methods": "The three methods agree on the sign. They span 0.30 eV, or 12% of their mean size.", "parts_in_r²SCAN_eV": {"initial_state": -2.27, "screening": -0.23}, "alignment_and_images_included_in_r²SCAN_eV": 1.12, "reference_sites_in_r²SCAN": [{"neighbours": "4 C at 1.77 to 1.78 Å", "Bader_charge_e": 1.7}]}, {"line": "Si 2p", "atom": "Si3", "which": "the Si whose bonds the defect changes most, or one of several such, which is on or near a site of its own, 1.8 Å from the nearest part of the defect", "neighbours_in_r²SCAN": "2 C at 1.83 Å, 1 B at 1.85 Å and 1 Cl at 2.33 Å", "Bader_charge_in_r²SCAN_e": 2.47, "against": "the line of Si on the same kind of site in the perfect crystal", "shift_eV": {"r²SCAN": 0.7, "HSE06": 0.79, "PBEsol": 0.69}, "shift_from_the_mean_line_of_all_its_sites_eV": {"r²SCAN": 0.69, "HSE06": 0.77, "PBEsol": 0.67}, "agreement_between_methods": "The three methods agree on the sign. They span 0.10 eV, or 14% of their mean size.", "parts_in_r²SCAN_eV": {"initial_state": 0.82, "screening": -0.12}, "alignment_and_images_included_in_r²SCAN_eV": 0.71, "reference_sites_in_r²SCAN": [{"is_this_atom's": true, "share": 0.5, "neighbours": "4 C at 1.88 to 1.89 Å", "Bader_charge_e": 2.74, "shift_from_the_mean_eV": -0.02}, {"share": 0.5, "neighbours": "4 C at 1.89 to 1.90 Å", "Bader_charge_e": 2.73, "shift_from_the_mean_eV": 0.02}]}], "structure_in_r²SCAN": {"shape": "One Cl lies on a 4-fold site of C, with 4 Si at 2.25 to 2.33 Å. One B lies on a 4-fold site of C, with 4 Si at 1.85 to 1.94 Å. Those two atoms are 3.14 Å apart. The site of C that holds Cl is of kind 1 of 2, which has 4 Si at 1.88 to 1.90 Å in the perfect crystal. The site of C that holds B is of kind 2 of 2, which has 4 Si at 1.89 Å in the perfect crystal.", "largest_force_eV_per_Å": 0.02, "triplet_above_the_closed_shell_at_this_structure_and_k_point_eV": 2.4, "nearest_and_most_shifted_atoms": {"columns": "atom, x, y and z (Å from the defect's middle), Bader charge (e), and initial-state shift (eV; B 1s, C 1s, Cl 2p and Si 2p) from its own site in the perfect crystal, or for one of the defect's own atoms from its reference", "rows": ["Cl1 0.773 0.445 -1.294 -0.94 -0.38", "B2 -0.773 -0.445 1.295 -2.60 -2.27", "Si3 -1.128 -0.651 -0.507 +2.47 +0.82", "Si4 -0.806 1.366 1.911 +2.58 +0.05", "Si5 0.780 -1.378 1.911 +2.58 +0.05", "Si6 -2.367 -1.365 1.914 +2.57 +0.08", "Si7 0.759 0.438 -3.549 +2.71 +1.64", "Si8 0.761 2.576 -0.490 +2.71 +1.66", "Si9 2.613 -0.630 -0.489 +2.71 +1.65", "C10 -0.780 1.347 3.805 -2.73 +0.38", "C11 0.777 -1.346 3.806 -2.73 +0.38", "C12 2.314 -0.462 -3.816 -2.73 +1.00", "C13 2.312 3.126 -1.257 -2.72 +1.07", "C14 3.865 0.439 -1.256 -2.72 +1.07", "C15 0.757 2.236 -3.816 -2.73 +1.00", "Si16 -0.780 -0.450 4.391 +2.74 +0.44", "C17 2.305 -2.246 -1.257 -2.72 +1.08", "C18 -0.794 3.117 -1.257 -2.72 +1.08", "C19 -0.800 -0.461 -3.814 -2.73 +1.02"]}, "references": {"B_Si(-1)": "One B lies on a 4-fold site of Si, with 4 C at 1.77 to 1.78 Å. The site of Si that holds B is of kind 2 of 2, which has 4 C at 1.89 to 1.90 Å in the perfect crystal.", "Cl_C(+3)": "One Cl lies on a 4-fold site of C, with 4 Si at 2.28 to 2.38 Å. The site of C that holds Cl is of kind 2 of 2, which has 4 Si at 1.89 Å in the perfect crystal."}, "primitive_cell_Å": ["3.0779 0.0000 0.0000", "-1.5390 2.6655 0.0000", "0.0000 0.0000 10.0772"], "supercell_matrix": [[0, 4, 0], [2, -1, -1], [-5, -2, 0]], "nearest_image_Å": 12.3}, "run_times": ["r²SCAN relaxation in VASP, with core levels and a triplet's single point, 3 runs (160 atoms): 277 to 345 s each on 16 vCPUs (AMD EPYC).", "r²SCAN relaxation of the perfect cell in VASP, with core levels and Bader charges (160 atoms): 369 s on 16 vCPUs (AMD EPYC).", "r²SCAN single point in VASP, and its Bader charges in critic2, 4 runs (160 atoms): 136 to 294 s each on 16 vCPUs (AMD EPYC).", "r²SCAN single points without a core hole and with each, in VASP, from a semilocal warm-up, 5 runs (160 atoms): 379 to 752 s each on 16 vCPUs (AMD EPYC, Intel Xeon).", "HSE06 single point without a core hole, in VASP, from a semilocal warm-up, 4 runs (160 atoms): 400 to 722 s each on 16 vCPUs (AMD EPYC).", "HSE06 single point with a core hole, in VASP, from a semilocal warm-up, 9 runs (160 atoms): 383 to 755 s each on 16 vCPUs (AMD EPYC, Intel Xeon).", "PBEsol single points without a core hole and with each, in VASP, from a semilocal warm-up, 5 runs (160 atoms): 153 to 302 s each on 16 vCPUs (AMD EPYC).", "PBEsol single point without a core hole, in VASP, from a semilocal warm-up (160 atoms): 72 s on 16 vCPUs (AMD EPYC)."]}